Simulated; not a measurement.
{"formula": "SrNi2Rh", "space_group": "Pmmn", "property": "orbital make-up of the electronic states", "method": {"name": "r²SCAN, with Löwdin's projections of the states", "program": "our DFT code", "known_error": "In our tests on 61 crystals, our DFT code and VASP agreed within 0.05 eV on a centre and 1 point on a share nine times in ten, but another choice of orbitals often changes a share by 10 to 60% of itself, and typically moves a centre by 0.1 eV, or by 0.3 for an early metal's d and 0.7 for a metal's p."}, "notes": ["Our DFT code projects the states on free atoms' orbitals, made orthogonal by Löwdin's method, and our own script averages over energy, so counts and shares are approximate.", "A shell's centre is the mean energy of the middle 80% of its filled states, over all its element's atoms, and its marks are the means around their 10% and 90% points. Its count includes its share of the bonds, so a formally empty shell has one too.", "Energies are from the Fermi level, and states are counted down to −12 eV. A shell may have gaps between its marks, so its centre is a mean and needn't be a level. Weight in a distant band can pull a mark far out, and the centre too.", "Densities of states are of both spins, and are converged to about 5%, except beside narrow peaks and in dips. Those at the Fermi level are averaged over about 0.1 eV, so beside a steep edge they take in its tail.", "The rest of the states lies in shells that aren't named, such as most elements' outer s, or in no orbital, as between the atoms. Most metals' empty p shells aren't projected on, so their neighbours' counts and shares take in part of that weight.", "The empty d shell of Sr is projected on for the shares, and not for the counts.", "The d shell of Sr is wide enough to take in part of the neighbours' states, so its weight at the Fermi level can be too high."], "caution": "The crystal's structure or ground state is in some doubt; see the notes after the results.", "values": {"filled_shells": {"Ni 3d": {"electrons_per_atom": 8.9, "centre_eV": -1.93, "lower_mark_eV": -3.7, "upper_mark_eV": -0.6}, "Rh 4d": {"electrons_per_atom": 8.5, "centre_eV": -2.77, "lower_mark_eV": -4.5, "upper_mark_eV": -0.8}}, "states_at_the_fermi_level_per_eV_per_atom": 0.98, "mean_states_per_eV_per_atom_in_ranges_from_the_fermi_level": {"−1.5 to 0 eV": 1.62, "−0.3 to 0 eV": 0.72, "0 to 0.3 eV": 0.92, "0 to 1.5 eV": 0.63}, "shares_at_the_fermi_level_percent": {"Ni 3d": 55, "Rh 4d": 33, "Sr 4d": 4, "the rest": 8}, "states_at_the_fermi_level_per_eV_per_atom_of_its_element": {"Sr 4d": 0.16, "Ni 3d": 1.08, "Rh 4d": 1.29}}, "structure": {"origin_choice": 2, "cell": {"a": 4.144, "b": 6.841, "c": 5.526}, "sites": [["Sr", "2a", 0.25, 0.25, 0.1049], ["Ni", "4e", 0.25, 0.0651, 0.5878], ["Rh", "2b", 0.25, 0.75, 0.3944]], "relaxed_in": "r²SCAN", "starting_structure": "a calculated one from the Alexandria database"}, "ground_state": {"method": "r²SCAN", "program": "our DFT code", "energy_above_hull_meV_per_atom": 54, "magnetic_order": "antiferromagnetic", "kind_of_order_is_decided_in_this_method": false}, "notes_on_the_results": {"notes": ["Within 1.5 eV of the Fermi level the density of states, per eV and atom and averaged over about 0.1 eV, is highest (2.60) at −1.15 eV. It stays above half of that from −2.33 to −0.88 eV, which reaches beyond those 1.5 eV. Within 1.5 eV of the Fermi level it is lowest (0.39) at +1.00 eV.", "The remaining notes are on the crystal's structure and ground state.", "Another structure of this formula, one from Alexandria in space group R-3m, lies 6 meV per atom below the crystal.", "The magnetic order is undecided, since the lowest states are too close to rank with confidence. DFT often gives a metal weak moments that the real one lacks, so this one's may not be real.", "The ground state leaves out spin–orbit coupling, which is strong on Rh, and can change or remove the moments, and with them the order and any gap."]}, "run_times": {"this_property": ["Our DFT code, r²SCAN single point with density of states, 2 runs (16 atoms, 180 k-points, 960-point k-mesh for the density of states, spin-polarised): 2.5 to 3.0 min each on 16 vCPUs (AMD EPYC).", "Of these, the runs added for the analysis of the shells (methods run: r²SCAN) used 48 vCPU-minutes.", "Of these, the runs added for the analysis of the Fermi level (methods run: r²SCAN) used 41 vCPU-minutes.", "A calculation may also rest on runs that weren't added for it."]}}